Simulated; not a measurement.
{"formula": "C12H12CuN4O4", "space_group": "C2/c", "property": "band gap and magnetic moments under pressure", "method": {"name": "r²SCAN+rVV10, from cells of slightly less and more volume with the shape and atoms relaxed, at 0 K", "program": "dft", "known_error": "In our tests of r²SCAN on nine mostly stiff crystals without moments, the gap's dE/d ln V was on average 1.0 eV from the measured one and its dE/dP 7 meV per GPa, though a soft crystal's error per GPa can be many times that, and those tests say nothing of a magnet's slopes."}, "notes": ["Its molecules, chains or layers are only weakly bound to one another, so the modulus, and any slope per GPa, is rough.", "The remaining notes are on the crystal's structure and ground state.", "r²SCAN binds monovalent Cu in oxides too weakly against divalent Cu and the metal, by about 0.1 eV for each Cu atom in our test against measurement. So it makes Cu₂O unstable against CuO and Cu, though the real one is stable.", "Without a U, the gap in r²SCAN+rVV10 of a compound with moments on an open d shell can be several times too narrow.", "r²SCAN+rVV10 can choose the wrong magnetic order, or give one to a crystal that really has none."], "caution": "Some of these results are doubtful; see the notes after them.", "structure": {"cell": {"a": 13.55, "b": 10.87, "c": 8.394, "beta": 93.74}, "sites": [["Cu", "4e", 0, 0.1727, 0.25], ["C", "8f", 0.0492, 0.3481, 0.0086], ["C", "8f", 0.0473, 0.0245, 0.5479], ["C", "8f", 0.1048, 0.4209, 0.9146], ["C", "8f", 0.1829, 0.311, 0.1901], ["C", "8f", 0.2041, 0.441, 0.9635], ["C", "8f", 0.2432, 0.3871, 0.1012], ["O", "8f", 0.0807, 0.0377, 0.1661], ["O", "8f", 0.0848, 0.1221, 0.502], ["N", "8f", 0.0862, 0.2939, 0.1442], ["N", "8f", 0.2208, 0.2553, 0.3234], ["H", "8f", 0.0282, 0.3303, 0.5225], ["H", "8f", 0.072, 0.4625, 0.8066], ["H", "8f", 0.1821, 0.1907, 0.3798], ["H", "8f", 0.1803, 0.0996, 0.8564], ["H", "8f", 0.2074, 0.2306, 0.6424], ["H", "8f", 0.251, 0.4963, 0.8925]], "relaxed_in": "r²SCAN+rVV10", "starting_structure": "a measured one from the Crystallography Open Database"}, "values": {"gap_slope_with_pressure_meV_per_GPa": 18.0, "gap_slope_with_log_volume_eV": -0.29, "least_direct_gap_slope_with_log_volume_eV": -0.35, "log_moment_slope_with_log_volume": null, "hydrostatic_bulk_modulus_GPa": 16.3}, "ground_state": {"method": "r²SCAN+rVV10", "program": "dft", "energy_above_hull_meV_per_atom": 189, "band_gap_eV": 1.48, "magnetic_order": "ferromagnetic", "kind_of_order_is_decided_in_this_method": false}, "notes_on_the_results": {"notes": ["With 2% less and more volume (steps of 0.02 in ln V), and the shape and atoms relaxed, in the same magnetic order, the pressure changes by +0.35 and −0.30 GPa, which is a bulk modulus of 16.3 GPa. Each 1% of volume changes a by 0.11%, b by 0.37% and c by 0.51%, and the angles too.", "The r²SCAN+rVV10 gap changes by +5 meV when squeezed and by −7 meV when stretched, so dE/d ln V is −0.29 eV and dE/dP is 18.0 meV per GPa.", "The least direct gap changes by +6 meV when squeezed and by −8 meV when stretched, so its dE/d ln V is −0.35 eV and its dE/dP is 21.3 meV per GPa.", "The moments are too weak for a slope, at 0.035 μB per atom. From the squeezed cell to the stretched one, the integral of the spin density's size is 0.035, 0.035 and 0.035 μB per atom.", "A slope of under 1 eV in the volume is within the method's error, so even its sign is unsure.", "The remaining notes are on the crystal's structure and ground state.", "Its volume ends 6% smaller than in the measured structure from which it began. The calculation leaves out thermal and zero-point expansion.", "The magnetic order is undecided, since the lowest states are too close to rank with confidence."]}, "run_times": {"this_property": ["r²SCAN+rVV10 relaxation in a fixed cell, 9 runs (66 atoms, 75 k-points, spin-polarised): from 36 s (1 step) to 2.7 min (7 steps) on 16 vCPUs (AMD EPYC), summing to 15 min.", "r²SCAN+rVV10 single point with band energies, 3 runs (66 atoms, 75 k-points, bands at 36 k-points, spin-polarised): 31 to 54 s each on 16 vCPUs (AMD EPYC), summing to 2.3 min.", "Together these used 4.6 vCPU-hours."]}}